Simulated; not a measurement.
{"formula": "Sr4BiO(PO4)3", "space_group": "P2_1/m", "property": "band gap", "method": {"name": "HSE06, without phonons or spin–orbit coupling, but for the values that name the coupling", "program": "dft", "known_error": "In our tests on 56 compounds of Tl, Pb or Bi, HSE06 without spin–orbit coupling missed the measured gap by 0.5 eV on average, and was usually too wide."}, "notes": ["HSE06's band edges were sought on its k-mesh, at points where the ground state's bands lie at or near their edges, and where its own levels pointed to a narrower gap. So a place that symmetry doesn't fix is usually taken from those bands, and is only rough.", "The change that spin–orbit coupling makes to the gap is from HSE06 made self-consistent with it.", "HSE06's band edges weren't searched for again with the coupling, so its gap with that may really be narrower.", "In our tests on 16 gaps under 4 eV, HSE06 with the coupling was 0.2 eV narrower than measured on average, and it can be 1 eV narrower in an ionic crystal.", "Coordinates of k are in the reciprocal axes of the conventional cell."], "caution": "The crystal's structure or ground state is in some doubt; see the notes after the results.", "values": {"band_gap_eV": 5.53, "gap_type": "indirect", "valence_top_at": "near k = (0.03, 0.42, −0.48)", "conduction_bottom_at": "zone-boundary point k = (0.5, 0, −0.5)", "least_direct_gap_eV": 5.69, "least_direct_gap_at": "near k = (0.03, 0.42, −0.48)", "band_gap_with_spin_orbit_eV": 4.82, "gap_type_with_spin_orbit": "direct, or nearly so", "least_direct_gap_with_spin_orbit_eV": 4.82}, "structure": {"cell": {"a": 9.63, "b": 7.27, "c": 9.804, "beta": 119.72}, "sites": [["Sr", "2e", 0.0106, 0.25, 0.2354], ["Sr", "2e", 0.2283, 0.25, 0.9818], ["Sr", "4f", 0.3374, 0.0016, 0.6739], ["Bi", "2e", 0.7638, 0.25, 0.7605], ["P", "2e", 0.3882, 0.25, 0.362], ["P", "2e", 0.63, 0.25, 0.0365], ["P", "2e", 0.965, 0.25, 0.5946], ["O", "2e", 0.1476, 0.25, 0.6726], ["O", "2e", 0.3312, 0.25, 0.4833], ["O", "2e", 0.5228, 0.25, 0.8561], ["O", "2e", 0.5274, 0.25, 0.1177], ["O", "2e", 0.5718, 0.25, 0.4419], ["O", "2e", 0.8846, 0.25, 0.4149], ["O", "2e", 0.9692, 0.25, 0.9688], ["O", "4f", 0.0949, 0.5806, 0.3518], ["O", "4f", 0.2631, 0.577, 0.9072], ["O", "4f", 0.3218, 0.0801, 0.2523]], "relaxed_in": "r²SCAN", "starting_structure": "a calculated one from the Materials Project"}, "ground_state": {"method": "r²SCAN", "program": "dft", "energy_above_hull_meV_per_atom": 7, "band_gap_eV": 4.71, "band_gap_with_spin_orbit_eV": 3.99, "magnetic_order": "none"}, "notes_on_the_results": {"notes": ["The remaining notes are on the crystal's structure and ground state.", "The ground state's band edges weren't searched for again with spin–orbit coupling, so its gap with that may be too wide."]}, "run_times": {"this_property": ["HSE06 single point with band energies (42 atoms, 12 k-points, bands at 6 k-points): 33 s on 32 vCPUs (AMD EPYC).", "HSE06 single point with band energies (42 atoms, 9 k-points, bands at 2 k-points): 41 s on 16 vCPUs (AMD EPYC).", "HSE06+SOC single point with band energies (42 atoms, 9 k-points, bands at 2 k-points): 2.3 min on 32 vCPUs (AMD EPYC).", "Together these used 1.7 vCPU-hours."]}}